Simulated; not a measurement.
{"series": "Selective deposition: a molecule's loss from a layer of pyridine on bare C54-TiSi₂(001), by each co-reactant", "what_changes": "the co-reactant", "about": "These values are gathered from the members' own records, and the series may have further members that aren't given here. A pair of members is compared in the methods that have both. The methods disagree on it if two put it in opposite orders, each by more than any stated margin, and it's otherwise too close to tell if one is within that margin. Signs are counted likewise. A percentage is null where the mean size is within the margin. Agreement between methods doesn't show that they're right.", "quantities": [{"quantity": "the energy of the fastest reaction's top, from the reactants, in eV", "methods_and_checks": ["Each member is the first loss from one small, full layer, of a molecule from its better-held half (or of the nearest pairs, for a disulfide). A molecule's going back as it came is left out of the losses by heat. Which sorts were searched depends on what lies near those molecules, such as a proton of the face's, so a difference between members may be their packings' doing. A lower path, or another reaction altogether, may exist. Plane-wave PAW DFT on slabs in the DFT code. Learned potentials proposed the structures, r²SCAN+rVV10 converged them, and any other method is a single point on those. Energies have no zero-point terms. The fastest of the searched reactions is taken for each member, by transition-state theory at 250 °C and 10 Pa, so its sort can change along the series. No rate can exceed the gas's collisions with a site. A star marks what is bound to the surface, and an amorphous face is one small patch, whose sites may not be typical. A product can fall back until its by-product leaves, or until a further step uses it up, which is assumed to take a second. An H atom that splits off an arriving molecule on a metal is assumed not to return. This method's transition states missed our check against measurements: r²SCAN+rVV10 put 18 of 19, mostly of small molecules on silicon and metals, lower against the gas than experiments do, and was off by 0.38 eV on average (76% of their mean size, or 3.7 decades in a rate at 250 °C), and rev-vdW-DF2 by 0.30 eV (59%). A second check judged r²SCAN+rVV10's mean errors by pass marks that we fixed beforehand. Its measurements are mostly of small molecules, and its desorptions mostly of weakly bound ones, near 200 K. The 55 free-energy barriers to desorption from metals were 22% off, mostly too high, which passes, but is no better than guessing one value for all (rev-vdW-DF2 was 30% off, mostly too low, and misses). Without Au and Ag r²SCAN+rVV10's error is 32%, which would miss. The 31 on bare oxides and graphite were 18% off, which passes (rev-vdW-DF2 was 29% off, and misses). The 20 prefactors of desorption were 1.5 decades off, mostly too high, which only just passes, but is no better than guessing one value for all. The 16 free-energy barriers to a first reaction on metals were 26% off, mostly too low, which misses (rev-vdW-DF2 was 26% off, mostly too low, and misses). The 14 free-energy barriers to a layer's decomposition on metals were 51% off, mostly too high, which misses, and is no better than guessing one value for all (rev-vdW-DF2 was 50% off, and misses). The worst was four times too high, in a perfect layer that left its fragments no free site, and 3 more layers gave no value. The 10 chances that a precursor reacts at a collision were 4.2 decades off, too high in 8, which misses, and is no better than guessing one value for all (rev-vdW-DF2 was 4.0 decades off, too high in 8, and misses). About half of those references are our estimates from the dose that saturates a face, whereas the calculation is for its best site. The 12 chances that H₂ or CH₄ reacts at a collision with a metal were 1.6 decades off, too high in 12, which passes (rev-vdW-DF2 was 1.0 decades off, too high in 10, and passes). The 43 full layers' densities were 27% off, which misses. On metals the outcome was right for 42 of 43 molecules that react on heating, and 18 of 27 that leave whole, which misses. Another 5 of its slowest cases hadn't ended. No rate was checked for a precursor of Mo, Ru or Hf, on a native oxide, or for any precursor on a layer. These are calculated steps on ideal slabs, and no forecast of whether or where a film grows, even where the methods agree. A rule that we built on such steps called 22 of 50 published cases of selective deposition rightly (44%), where always saying “no selectivity” gets 25."], "members": [{"member": "H₂O [water]", "note": "C₅H₄N* + H₂O → pyridine + OH*. The layer is crowded, in that its weakest molecule gains 0.8 eV less than a lone one in r²SCAN+rVV10. Any one molecule's loss can relieve that, so a fast loss may only thin the layer. ", "r²SCAN+rVV10": 0.39, "rev-vdW-DF2": 0.34, "optB88-vdW": 0.34}]}, {"quantity": "the fastest reaction's barrier from the bound molecule, in eV", "methods_and_checks": ["Each member is the first loss from one small, full layer, of a molecule from its better-held half (or of the nearest pairs, for a disulfide). A molecule's going back as it came is left out of the losses by heat. Which sorts were searched depends on what lies near those molecules, such as a proton of the face's, so a difference between members may be their packings' doing. A lower path, or another reaction altogether, may exist. Plane-wave PAW DFT on slabs in the DFT code. Learned potentials proposed the structures, r²SCAN+rVV10 converged them, and any other method is a single point on those. Energies have no zero-point terms. The fastest of the searched reactions is taken for each member, by transition-state theory at 250 °C and 10 Pa, so its sort can change along the series. No rate can exceed the gas's collisions with a site. A star marks what is bound to the surface, and an amorphous face is one small patch, whose sites may not be typical. A product can fall back until its by-product leaves, or until a further step uses it up, which is assumed to take a second. An H atom that splits off an arriving molecule on a metal is assumed not to return. This method's transition states missed our check against measurements: r²SCAN+rVV10 put 18 of 19, mostly of small molecules on silicon and metals, lower against the gas than experiments do, and was off by 0.38 eV on average (76% of their mean size, or 3.7 decades in a rate at 250 °C), and rev-vdW-DF2 by 0.30 eV (59%). A second check judged r²SCAN+rVV10's mean errors by pass marks that we fixed beforehand. Its measurements are mostly of small molecules, and its desorptions mostly of weakly bound ones, near 200 K. The 55 free-energy barriers to desorption from metals were 22% off, mostly too high, which passes, but is no better than guessing one value for all (rev-vdW-DF2 was 30% off, mostly too low, and misses). Without Au and Ag r²SCAN+rVV10's error is 32%, which would miss. The 31 on bare oxides and graphite were 18% off, which passes (rev-vdW-DF2 was 29% off, and misses). The 20 prefactors of desorption were 1.5 decades off, mostly too high, which only just passes, but is no better than guessing one value for all. The 16 free-energy barriers to a first reaction on metals were 26% off, mostly too low, which misses (rev-vdW-DF2 was 26% off, mostly too low, and misses). The 14 free-energy barriers to a layer's decomposition on metals were 51% off, mostly too high, which misses, and is no better than guessing one value for all (rev-vdW-DF2 was 50% off, and misses). The worst was four times too high, in a perfect layer that left its fragments no free site, and 3 more layers gave no value. The 10 chances that a precursor reacts at a collision were 4.2 decades off, too high in 8, which misses, and is no better than guessing one value for all (rev-vdW-DF2 was 4.0 decades off, too high in 8, and misses). About half of those references are our estimates from the dose that saturates a face, whereas the calculation is for its best site. The 12 chances that H₂ or CH₄ reacts at a collision with a metal were 1.6 decades off, too high in 12, which passes (rev-vdW-DF2 was 1.0 decades off, too high in 10, and passes). The 43 full layers' densities were 27% off, which misses. On metals the outcome was right for 42 of 43 molecules that react on heating, and 18 of 27 that leave whole, which misses. Another 5 of its slowest cases hadn't ended. No rate was checked for a precursor of Mo, Ru or Hf, on a native oxide, or for any precursor on a layer. These are calculated steps on ideal slabs, and no forecast of whether or where a film grows, even where the methods agree. A rule that we built on such steps called 22 of 50 published cases of selective deposition rightly (44%), where always saying “no selectivity” gets 25."], "members": [{"member": "H₂O [water]", "note": "C₅H₄N* + H₂O → pyridine + OH*. The layer is crowded, in that its weakest molecule gains 0.8 eV less than a lone one in r²SCAN+rVV10. Any one molecule's loss can relieve that, so a fast loss may only thin the layer. ", "r²SCAN+rVV10": 0.83, "rev-vdW-DF2": 0.74, "optB88-vdW": 0.74}]}, {"quantity": "the fastest reaction's effective free-energy barrier G at 250 °C and 10 Pa, in eV, such that its rate for a site is (kT/h) exp(−G/kT)", "methods_and_checks": ["Each member is the first loss from one small, full layer, of a molecule from its better-held half (or of the nearest pairs, for a disulfide). A molecule's going back as it came is left out of the losses by heat. Which sorts were searched depends on what lies near those molecules, such as a proton of the face's, so a difference between members may be their packings' doing. A lower path, or another reaction altogether, may exist. Plane-wave PAW DFT on slabs in the DFT code. Learned potentials proposed the structures, r²SCAN+rVV10 converged them, and any other method is a single point on those. Energies have no zero-point terms. The fastest of the searched reactions is taken for each member, by transition-state theory at 250 °C and 10 Pa, so its sort can change along the series. No rate can exceed the gas's collisions with a site. A star marks what is bound to the surface, and an amorphous face is one small patch, whose sites may not be typical. A product can fall back until its by-product leaves, or until a further step uses it up, which is assumed to take a second. An H atom that splits off an arriving molecule on a metal is assumed not to return. This method's transition states missed our check against measurements: r²SCAN+rVV10 put 18 of 19, mostly of small molecules on silicon and metals, lower against the gas than experiments do, and was off by 0.38 eV on average (76% of their mean size, or 3.7 decades in a rate at 250 °C), and rev-vdW-DF2 by 0.30 eV (59%). A second check judged r²SCAN+rVV10's mean errors by pass marks that we fixed beforehand. Its measurements are mostly of small molecules, and its desorptions mostly of weakly bound ones, near 200 K. The 55 free-energy barriers to desorption from metals were 22% off, mostly too high, which passes, but is no better than guessing one value for all (rev-vdW-DF2 was 30% off, mostly too low, and misses). Without Au and Ag r²SCAN+rVV10's error is 32%, which would miss. The 31 on bare oxides and graphite were 18% off, which passes (rev-vdW-DF2 was 29% off, and misses). The 20 prefactors of desorption were 1.5 decades off, mostly too high, which only just passes, but is no better than guessing one value for all. The 16 free-energy barriers to a first reaction on metals were 26% off, mostly too low, which misses (rev-vdW-DF2 was 26% off, mostly too low, and misses). The 14 free-energy barriers to a layer's decomposition on metals were 51% off, mostly too high, which misses, and is no better than guessing one value for all (rev-vdW-DF2 was 50% off, and misses). The worst was four times too high, in a perfect layer that left its fragments no free site, and 3 more layers gave no value. The 10 chances that a precursor reacts at a collision were 4.2 decades off, too high in 8, which misses, and is no better than guessing one value for all (rev-vdW-DF2 was 4.0 decades off, too high in 8, and misses). About half of those references are our estimates from the dose that saturates a face, whereas the calculation is for its best site. The 12 chances that H₂ or CH₄ reacts at a collision with a metal were 1.6 decades off, too high in 12, which passes (rev-vdW-DF2 was 1.0 decades off, too high in 10, and passes). The 43 full layers' densities were 27% off, which misses. On metals the outcome was right for 42 of 43 molecules that react on heating, and 18 of 27 that leave whole, which misses. Another 5 of its slowest cases hadn't ended. No rate was checked for a precursor of Mo, Ru or Hf, on a native oxide, or for any precursor on a layer. These are calculated steps on ideal slabs, and no forecast of whether or where a film grows, even where the methods agree. A rule that we built on such steps called 22 of 50 published cases of selective deposition rightly (44%), where always saying “no selectivity” gets 25."], "members": [{"member": "H₂O [water]", "note": "C₅H₄N* + H₂O → pyridine + OH*. In r²SCAN+rVV10 that rate is 10^-1.5 s⁻¹. The layer is crowded, in that its weakest molecule gains 0.8 eV less than a lone one in r²SCAN+rVV10. Any one molecule's loss can relieve that, so a fast loss may only thin the layer. ", "r²SCAN+rVV10": 1.51, "rev-vdW-DF2": 1.46, "optB88-vdW": 1.46}]}]}